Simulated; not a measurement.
{"formula": "Er3CuSnS7", "space_group": "P6_3", "property": "point defect", "of": {"defect": "Cu vacancy"}, "method": {"name": "HSE06 supercell at one k-point, with the atoms held where r²SCAN left them after a search in PBEsol, and corrected for its size", "program": "VASP 6.6.1, with our DFT code for the band gap and the permittivities, and pydefect 0.10.1 for the correction"}, "notes": ["Charges from +1 to −1 were calculated, in a supercell of 48 atoms whose images lie 9.6 Å apart. There, at one mean-value k-point, away from Γ, VASP relaxed ten defect structures with PBEsol, and then, with r²SCAN, the best at each charge that the defect held. A relaxation stops, often at its first step in the second functional, once it is predicted to gain under 4 meV more in the first or 8 meV in the second, and that gain is counted. One that runs out of steps may have up to 50 meV left. The size correction (after Kumagai and Oba) uses a static permittivity of 14.8 to 16.1 by axis.", "The remaining notes are on the crystal's structure and ground state.", "Er is calculated as trivalent, with its 4f electrons held in the core, so their moment and levels are left out. Its PAW file is pslibrary's, regenerated with an added f projector that was set by agreement with VASP.", "r²SCAN puts Cu's and Ag's filled d levels too high, so such a compound's gap is typically 0.6 to 1.1 eV too narrow, and can close.", "The ground state's values with spin–orbit coupling are our DFT code's without it, plus the changes that VASP finds in r²SCAN, since our DFT code can't add it with our PAW files that hold 4f electrons in the core."], "caution": "Some of these results are doubtful; see the notes after them.", "structure": {"cell": {"a": 9.634, "c": 6.234}, "sites": [["Er", "6c", 0.1553, 0.3604, 0], ["Cu", "2a", 0, 0, 0.1217], ["Sn", "2b", "1/3", "2/3", 0.4358], ["S", "2b", "1/3", "2/3", 0.8182], ["S", "6c", 0.0817, 0.5592, 0.2521], ["S", "6c", 0.1191, 0.2628, 0.5859]], "relaxed_in": "r²SCAN", "starting_structure": "a calculated one from the Materials Project"}, "values": {"host_band_gap_eV": 2.48, "stable_charges": [1, -1], "transition_levels": [{"charges": "+1/-1", "above_valence_band_eV": 0.52, "below_conduction_band_eV": 1.96}]}, "ground_state": {"method": "r²SCAN", "program": "our DFT code", "energy_above_hull_meV_per_atom": 31, "magnetic_order_without_4f_moments": "none"}, "notes_on_the_results": {"notes": ["VASP then ran HSE06 on three of the defect's structures and on the perfect cell, with the atoms held. Those are the states that were stable in r²SCAN or might become so, and the hybrid hasn't tested any other charge. The valence-band top is the perfect cell's highest level, moved by r²SCAN's step from its k-point to the true top, and the gap of 2.5 eV is HSE06's by our DFT code. These values leave out spin–orbit coupling, which narrows the ground state's gap by 0.02 eV. The 4f electrons of Er are held in the core, so any band edge, level or trapping that they would bring is left out.", "As the Fermi level rises through the gap, the defect's charge goes from +1 to −1. (+1/−1) lies 0.52 eV above the valence-band top and 1.96 eV below the conduction-band bottom. It takes more than one electron at once (negative U), and there the charge 0 lies 0.32 eV higher.", "Counting from the valence-band top, the study from r²SCAN's energies, in the same gap, has (+1/−1) at 0.40 eV.", "At a charge of −1, its 3 nearest S (at first 2.21 Å away) move about 0.05 Å inwards. At a charge of +1, its 3 nearest S (at first 2.21 Å away) move by up to 0.3 Å outwards and 0.9 Å inwards, and two S have formed a bond of 2.11 Å.", "HSE06 often makes so wide a gap too narrow, by a few tenths of an eV or, in the widest, by over 2 eV, so levels may lie further from one edge or both than is given, and one just inside the true gap may be missed."], "on_the_method": {"known_error": "This sort of defect wasn't checked systematically, but donors' levels deeper than 0.1 eV were 0.3 eV from measured ones on average, and anion vacancies' 0.5 eV."}}, "run_times": {"this_property": ["Our DFT code, r²SCAN single point (24 atoms, 36 k-points): 29 s on 4 vCPUs (Intel Xeon).", "Our DFT code, HSE06 single point with band energies (24 atoms, 36 k-points, bands at 2 k-points): 4.6 min on 16 vCPUs (AMD EPYC).", "Our DFT code, r²SCAN single point with band energies (24 atoms, 45 k-points, bands at 4 k-points): 57 s on 4 vCPUs (Intel Xeon).", "Our DFT code, r²SCAN DFPT Γ-point phonons, permittivity and Born charges with their ground state (24 atoms, 45 k-points, 288-point k-mesh for the field's response in a reduced basis): 19 min on 16 vCPUs (AMD EPYC).", "pydefect, finite-size charge corrections, 18 runs: 2 to 3 s each on 4 vCPUs (AMD EPYC), summing to 42 s.", "Its runs, timed or not, include those on the perfect crystal, and the semilocal search for the defect's structures."]}}